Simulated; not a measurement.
{"material": "Sn(100) on ZrSiO₄(100) (zircon structure)", "family": "metal films on oxides and halides", "design": {"metal": "Sn(100)", "substrate": "ZrSiO4(100)"}, "interface": "Sn(100) on ZrSiO₄(100) (zircon structure)", "metal_structure": "β-tin", "model": "A clean film on a clean face, at 0 K. It is strained to a common cell with at least six of its atoms to a layer, and never to a smaller one or a multiple of that, even where the two lattices match, so it usually meets the face at many different sites. The work of adhesion is the work to part them, or twice the metal's surface energy if that is less. The contact angle follows from it by the Young–Dupré equation.", "method": "r²SCAN+rVV10 with PAW at 450 eV, in the DFT code. The learned potential PET-MAD searched for the face's reconstruction and the film's placing, and DFT relaxed the lowest that it found, with the ceramic's lower half held and the film's outer layers rigid. There is no dipole correction. Each material's crystal and surface energy, and an insulator's band edges, were calculated once beforehand, and aren't among this design's timed runs.", "check_against_measurements": {"summary": "The work of adhesion was compared with published wetting, mostly read at second hand (Harding 1970, Ogino 1973, Li 1992, Gladkikh 2015, and others). Nearly all is of liquid drops, whose works were divided by 0.78, the median ratio of the liquids' measured tensions to the calculated surface energies. On 46 pairs, changes were 0.73 J/m² off, against 0.84 for predicting none, but changes of substrate alone were no better than predicting none, and Fe, Co and Ni on silica came out about 1 J/m² too low. So the least change is supported only for a change of metal. A single contact angle, fitted to all pairs, does better, at 0.60. Pairs that reacted in the laboratory were left out, though some are allowed here, such as Ti on MgO. The angle was not scored, and the height and the barrier are unchecked. Three pairs that were found later, on Y₂O₃ and BaTiO₃, were missed by 0.4 to 0.6 J/m², and leave those figures nearly as they are. Only 16 of the listed crystals were compared, so the rest are unchecked, as are films of Sb, Bi and compounds.", "properties": {"work of adhesion": {"bar": "missed, with an error in a change of 0.73 J/m² where at most 0.45 was allowed, and 73% of signs right where 80% were needed", "least_change_taken_as_resolved": "0.8 J/m²"}}, "failed": {"a work of adhesion's change between two substrates": "an error in a change of 0.68 J/m², against a bar of 0.45 and 0.60 for predicting no change"}}, "known_limit": "The work to part is the strained film's, while the metal's surface energy is the unstrained one. The contact angle, the cap on the work of adhesion and any interface energy therefore mix the two, and may be biased where the strain changes the film's area by over 5%, as it does in this cell. The size of that bias wasn't calculated.", "warnings": ["To fit the cell, the film is strained by over 7% in one direction, far more than a thick film would hold. The work to part is that strained film's, while the metal's surface energy, which sets the contact angle and caps the work of adhesion, is the unstrained one."], "caution": "Some of these results are doubtful; see the notes after them.", "work_of_adhesion_J_per_m2": 0.64, "work_to_part_J_per_m2": 0.64, "work_to_part_before_sides_relax_J_per_m2": 0.94, "work_to_part_by_PET_MAD_J_per_m2": 0.43, "contact_angle_degrees": 86, "metal_surface_energy_J_per_m2": 0.59, "ceramic_surface_energy_mean_of_both_faces_J_per_m2": 1.28, "first_layer_above_highest_ceramic_atom_angstrom": 2.17, "first_layer_to_nearest_ceramic_atom": {"Sn–O": {"least_angstrom": 2.29, "mean_angstrom": 2.84}, "Sn–Zr": {"least_angstrom": 3.35, "mean_angstrom": 3.74}, "Sn–Si": {"least_angstrom": 3.52, "mean_angstrom": 3.73}}, "area_angstrom2": 79.1, "film_principal_strains": [0.0868, -0.0176], "angle_as_laid_between_film_shortest_in_plane_bond_and_face_shortest_repeat_degrees": 42.6, "k_mesh": [4, 2, 1], "electron_barrier_with_HSE06_edges_eV": 1.95, "ceramic_HSE06_gap_on_its_mesh_eV": 6.51, "barrier_range_over_the_middle_atoms_eV": 0.28, "barrier_definition": "The bulk's HSE06 conduction edge, lined up on the electrostatic potential at the slab's middle atoms, less the slab's r²SCAN+rVV10 Fermi level. The range is the span of those atoms' line-ups. That span is between single sites of a thin, relaxed slab, and isn't the mean's error. In 101 test designs the innermost atoms alone moved the mean by at most about 0.25 eV.", "bulk_HSE06_and_r2SCAN_edges_seconds_on_16_CPUs": 24, "structure_relaxed_by_PET_MAD": {"cell_angstrom": [[0.0, 6.607, 0.0], [-11.965, 0.0, 0.0], [0.0, 0.0, 30.898]], "elements": ["O", "O", "O", "O", "Zr", "Zr", "Si", "Si", "O", "O", "O", "O", "Zr", "Zr", "Si", "Si", "O", "O", "O", "O", "O", "O", "O", "O", "O", "O", "O", "O", "Zr", "Zr", "Si", "Si", "O", "O", "O", "O", "Zr", "Zr", "Si", "Si", "O", "O", "O", "O", "O", "O", "O", "O", "O", "O", "O", "O", "Zr", "Zr", "Si", "Si", "O", "O", "O", "O", "Zr", "Zr", "Si", "Si", "O", "O", "O", "O", "O", "O", "O", "O", "Sn", "Sn", "Sn", "Sn", "Sn", "Sn", "Sn", "Sn", "Sn", "Sn", "Sn", "Sn", "Sn", "Sn", "Sn", "Sn", "Sn", "Sn", "Sn", "Sn", "Sn", "Sn", "Sn", "Sn", "Sn", "Sn", "Sn", "Sn", "Sn", "Sn", "Sn", "Sn"], "positions_angstrom": [[-3.484, 1.65, 5.501], [-9.466, 1.65, 5.501], [-2.5, 4.954, 5.5], [-8.482, 4.954, 5.5], [-0.82, 4.954, 6.722], [-6.802, 4.954, 6.722], [-2.278, 1.65, 6.563], [-8.261, 1.65, 6.563], [-1.14, 2.841, 6.546], [-7.123, 2.841, 6.546], [-1.139, 0.46, 6.547], [-7.122, 0.46, 6.547], [-5.164, 1.65, 6.723], [-11.146, 1.65, 6.723], [-3.704, 4.953, 6.563], [-9.686, 4.953, 6.563], [-4.842, 6.144, 6.547], [-10.824, 6.144, 6.547], [-4.843, 3.763, 6.546], [-10.825, 3.763, 6.546], [-3.259, 1.651, 7.91], [-9.242, 1.651, 7.91], [-2.722, 4.954, 7.909], [-8.704, 4.954, 7.909], [-0.337, 4.955, 8.768], [-6.319, 4.955, 8.768], [-5.646, 1.653, 8.768], [-11.629, 1.653, 8.768], [-3.739, 1.652, 9.986], [-9.722, 1.652, 9.986], [-5.235, 4.956, 9.986], [-11.217, 4.956, 9.986], [-4.164, 6.174, 9.986], [-10.146, 6.174, 9.986], [-4.164, 3.737, 9.986], [-10.146, 3.737, 9.986], [-2.244, 4.956, 9.986], [-8.226, 4.956, 9.986], [-0.748, 1.652, 9.986], [-6.73, 1.652, 9.986], [-1.819, 2.87, 9.986], [-7.801, 2.87, 9.986], [-1.819, 0.434, 9.986], [-7.801, 0.434, 9.986], [-0.314, 4.958, 11.229], [-6.298, 4.957, 11.228], [-5.667, 1.654, 11.227], [-11.652, 1.654, 11.23], [-3.302, 1.652, 12.094], [-9.287, 1.652, 12.095], [-2.68, 4.959, 12.096], [-8.664, 4.96, 12.095], [-0.762, 4.958, 13.274], [-6.746, 4.96, 13.273], [-2.248, 1.655, 13.341], [-8.226, 1.655, 13.333], [-1.157, 2.865, 13.351], [-7.136, 2.865, 13.342], [-1.152, 0.448, 13.356], [-7.133, 0.448, 13.348], [-5.218, 1.654, 13.27], [-11.203, 1.657, 13.277], [-3.738, 4.959, 13.337], [-9.717, 4.958, 13.342], [-4.829, 6.167, 13.343], [-10.81, 6.168, 13.352], [-4.83, 3.75, 13.351], [-10.812, 3.751, 13.353], [-3.362, 1.653, 14.516], [-9.336, 1.657, 14.513], [-2.624, 4.961, 14.514], [-8.601, 4.961, 14.516], [-8.916, 5.018, 16.759], [-5.965, 4.961, 16.6], [-12.049, 1.669, 16.592], [-15.014, 8.312, 16.755], [-11.876, 5.119, 16.584], [-9.016, 8.303, 16.723], [-14.902, 5.004, 16.726], [-17.96, 1.841, 16.597], [-9.148, 6.581, 19.611], [-6.478, 1.582, 19.485], [-12.428, 4.89, 19.484], [-15.11, 3.285, 19.607], [-8.83, 3.507, 19.598], [-17.447, 5.238, 19.485], [-11.499, 1.919, 19.484], [-14.788, 6.821, 19.602], [-9.341, 3.206, 22.464], [-6.35, 4.858, 22.464], [-12.332, 1.555, 22.464], [-15.323, 6.51, 22.464], [-11.584, 5.271, 22.464], [-8.593, 6.923, 22.464], [-14.576, 3.62, 22.464], [-17.567, 1.968, 22.464], [-9.341, 6.51, 25.398], [-6.35, 1.555, 25.398], [-12.332, 4.858, 25.398], [-15.323, 3.207, 25.398], [-8.593, 3.62, 25.398], [-17.567, 5.271, 25.398], [-11.584, 1.968, 25.398], [-14.576, 6.923, 25.398]]}, "structure_relaxed_by_DFT": {"cell_angstrom": [[0.0, 6.607, 0.0], [-11.965, 0.0, 0.0], [0.0, 0.0, 30.898]], "elements": ["O", "O", "O", "O", "Zr", "Zr", "Si", "Si", "O", "O", "O", "O", "Zr", "Zr", "Si", "Si", "O", "O", "O", "O", "O", "O", "O", "O", "O", "O", "O", "O", "Zr", "Zr", "Si", "Si", "O", "O", "O", "O", "Zr", "Zr", "Si", "Si", "O", "O", "O", "O", "O", "O", "O", "O", "O", "O", "O", "O", "Zr", "Zr", "Si", "Si", "O", "O", "O", "O", "Zr", "Zr", "Si", "Si", "O", "O", "O", "O", "O", "O", "O", "O", "Sn", "Sn", "Sn", "Sn", "Sn", "Sn", "Sn", "Sn", "Sn", "Sn", "Sn", "Sn", "Sn", "Sn", "Sn", "Sn", "Sn", "Sn", "Sn", "Sn", "Sn", "Sn", "Sn", "Sn", "Sn", "Sn", "Sn", "Sn", "Sn", "Sn", "Sn", "Sn"], "positions_angstrom": [[-3.484, 1.65, 5.501], [-9.466, 1.65, 5.501], [-2.5, 4.954, 5.5], [-8.482, 4.954, 5.5], [-0.82, 4.954, 6.722], [-6.802, 4.954, 6.722], [-2.278, 1.65, 6.563], [-8.261, 1.65, 6.563], [-1.14, 2.841, 6.546], [-7.123, 2.841, 6.546], [-1.139, 0.46, 6.547], [-7.122, 0.46, 6.547], [-5.164, 1.65, 6.723], [-11.146, 1.65, 6.723], [-3.704, 4.953, 6.563], [-9.686, 4.953, 6.563], [-4.842, 6.144, 6.547], [-10.824, 6.144, 6.547], [-4.843, 3.763, 6.546], [-10.825, 3.763, 6.546], [-3.259, 1.651, 7.91], [-9.242, 1.651, 7.91], [-2.722, 4.954, 7.909], [-8.704, 4.954, 7.909], [-0.337, 4.955, 8.768], [-6.319, 4.955, 8.768], [-5.646, 1.653, 8.768], [-11.629, 1.653, 8.768], [-3.739, 1.652, 9.986], [-9.722, 1.652, 9.986], [-5.235, 4.956, 9.986], [-11.217, 4.956, 9.986], [-4.164, 6.174, 9.986], [-10.146, 6.174, 9.986], [-4.164, 3.737, 9.986], [-10.146, 3.737, 9.986], [-2.244, 4.956, 9.986], [-8.226, 4.956, 9.986], [-0.748, 1.652, 9.986], [-6.73, 1.652, 9.986], [-1.819, 2.87, 9.986], [-7.801, 2.87, 9.986], [-1.819, 0.434, 9.986], [-7.801, 0.434, 9.986], [-0.326, 4.958, 11.206], [-6.311, 4.957, 11.203], [-5.654, 1.654, 11.203], [-11.638, 1.653, 11.205], [-3.295, 1.655, 12.059], [-9.279, 1.656, 12.058], [-2.684, 4.959, 12.058], [-8.669, 4.96, 12.06], [-0.768, 4.958, 13.283], [-6.754, 4.963, 13.278], [-2.249, 1.657, 13.314], [-8.226, 1.656, 13.303], [-1.158, 2.868, 13.313], [-7.136, 2.867, 13.309], [-1.155, 0.447, 13.323], [-7.134, 0.447, 13.31], [-5.21, 1.654, 13.277], [-11.195, 1.659, 13.282], [-3.738, 4.959, 13.304], [-9.715, 4.96, 13.314], [-4.827, 6.171, 13.306], [-10.807, 6.171, 13.319], [-4.83, 3.75, 13.313], [-10.808, 3.75, 13.319], [-3.371, 1.656, 14.479], [-9.341, 1.654, 14.475], [-2.623, 4.957, 14.475], [-8.593, 4.96, 14.48], [-8.927, 5.03, 16.79], [-5.966, 4.861, 16.554], [-12.028, 1.623, 16.528], [-15.003, 8.294, 16.788], [-11.899, 5.142, 16.524], [-9.012, 8.288, 16.736], [-14.916, 5.013, 16.736], [-17.963, 1.891, 16.555], [-9.17, 6.546, 19.593], [-6.502, 1.546, 19.425], [-12.433, 4.88, 19.411], [-15.115, 3.256, 19.581], [-8.814, 3.522, 19.576], [-17.428, 5.231, 19.422], [-11.494, 1.912, 19.412], [-14.764, 6.842, 19.588], [-9.344, 3.193, 22.427], [-6.353, 4.845, 22.427], [-12.335, 1.541, 22.427], [-15.326, 6.497, 22.427], [-11.587, 5.258, 22.427], [-8.596, 6.91, 22.427], [-14.578, 3.606, 22.427], [-17.57, 1.954, 22.427], [-9.344, 6.497, 25.361], [-6.353, 1.541, 25.361], [-12.335, 4.845, 25.361], [-15.326, 3.193, 25.361], [-8.596, 3.606, 25.361], [-17.57, 5.258, 25.361], [-11.587, 1.954, 25.361], [-14.578, 6.91, 25.361]]}, "notes_on_the_results": {"warnings": ["The first layer's atoms have moved sideways against one another by 0.9 Å in rms, so that layer has turned or rearranged under the rest of the film, and the results are for that structure. In PET-MAD this placing takes 0.43 J/m² to part, against a median of 0.35 for all 16."]}, "run_times": ["search of a film's placings with PET-MAD (104 atoms): 123 s on 16 vCPUs (AMD EPYC).", "r²SCAN+rVV10 relaxation of a slab, 5 runs (32 to 104 atoms): 37 to 325 s each on 16 vCPUs (AMD EPYC, Intel Xeon).", "r²SCAN+rVV10 levels of a slab (104 atoms): 59 s on 16 vCPUs (Intel Xeon)."]}